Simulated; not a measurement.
{"material": "amorphous Si₇₁H₂₄B₅ at 1.995 g/cm³", "family": "covalent amorphous films", "design": {"base": "Si", "second": "B", "second_percent": 5, "third": "H", "third_percent": 24, "fourth": null, "fourth_percent": 0, "packing": 90}, "nominal_atomic_percent": {"B": 5.0, "H": 24.0, "Si": 71.0}, "method": "One cell of this glass, which learned potentials quenched from the melt and DFT then relaxed. One cell's values scatter about the glass's. Springs hindered gas molecules from forming while it was hot, and where there is Si they also hinder any O from bonding to C or H. The density is an input. So fast a quench leaves far more dangling bonds than a real film has, and the composition may really crystallise or unmix. VASP then calculated the cells in r²SCAN+rVV10 at one k-point, without spin. A cell counts as relaxed if no force is over 0.15 eV/Å. A learned potential proposes how the ions follow a strain or a field, and directions in which it slides are pinned. That can leave one cell's modulus a fifth too high. The moduli are Voigt's averages, an upper bound. Neighbours are counted within 0.4 Å of the sum of their covalent radii but not across four-membered rings, and their means are over the atoms other than hydrogen. The mean bond length averages each kind of bond's median, and leaves out bonds to hydrogen. The formation energy is from the elements' crystals and molecules, whose runs had their own cutoff and k-meshes, with no correction. The electrons' responses are plain r²SCAN's. The spectrum is of independent electrons on a finer mesh, with the empty bands raised by HSE06's shift. The index is at 633 nm, from ε∞ in a finite field, with that spectrum's dispersion. A defect's absorption can pull a cell's index below √ε∞.", "check_against_measurements": {"summary": "Against measurements on deposited films, at their measured densities, this method's mean error, and its root-mean-square error in a change, were: Young's modulus 15% high and 31% (9 cases, and 4 with no value); index 31% high and 76% (10 cases, and 7 with no value); dielectric constant κ 4% low and 23% (13 cases, and 1 with no value). Over amorphous materials of all sorts, they were 1% high and 2% for 50 bond lengths, and 1% high and 13% for 53 coordination numbers. The index did no better than predicting no change. No formation energy or thermal conductivity was compared.", "properties": {"Young's modulus": {"bar": "missed, with an error in a change of 31%, against a bar of 22% and 143% for predicting no change", "least_change_taken_as_resolved": "37%"}, "dielectric constant κ": {"bar": "missed, with an error in a change of 23%, against a bar of 15% and 40% for predicting no change", "least_change_taken_as_resolved": "27%"}, "mean bond length": {"bar": "missed, with an error in a change of 2.7% among films, against a bar of 2% and 22% for predicting no change", "least_change_taken_as_resolved": "4%"}, "mean coordination number": {"bar": "missed, with an error in a change of 13% (15% among films), against a bar of 10% and 69% for predicting no change", "least_change_taken_as_resolved": "17%"}}, "failed": {"refractive index": "an error in a change of 76%, against a bar of 3.5% and 18% for predicting no change"}}, "caution": "Some of these results are doubtful; see the notes after them.", "atoms_in_the_cell": {"B": 6, "H": 30, "Si": 87}, "density_g_per_cm3": 1.995, "youngs_modulus_gpa": 79.157, "mean_coordination": 4.0, "mean_bond_length_angstrom": 2.331, "formation_energy_ev_per_atom": 0.225, "pressure_gpa": -0.467, "static_dielectric_constant": 13.017, "refractive_index": 3.459, "bulk_modulus_gpa": 49.69, "shear_modulus_gpa": 32.06, "electronic_dielectric_constant": 11.275, "hse06_gap_between_levels_at_gamma_ev": 0.642, "failures": [], "structure_from_the_learned_potential": {"cubic_cell_side_angstrom": 12.832, "positions_angstrom": {"B": [[0.119, 6.843, 4.361], [10.261, 5.577, 5.894], [7.152, 3.186, 3.164], [6.407, 7.645, 7.91], [8.179, 10.027, 12.804], [7.189, 4.698, 3.862]], "H": [[12.755, 5.805, 8.014], [10.252, 3.476, 1.051], [3.831, 5.122, 10.731], [2.158, 2.882, 12.783], [9.444, 2.829, 4.733], [12.286, 4.369, 11.203], [3.202, 5.043, 2.041], [5.078, 1.995, 1.527], [10.643, 5.498, 3.029], [11.884, 8.031, 9.076], [6.295, 5.46, 3.627], [11.985, 7.31, 1.708], [10.363, 6.352, 6.819], [8.231, 6.016, 2.669], [3.158, 7.097, 1.425], [0.508, 12.689, 9.156], [4.273, 6.954, 4.375], [4.269, 4.308, 12.823], [0.028, 5.196, 1.869], [4.9, 4.932, 5.475], [0.912, 7.011, 3.438], [4.1, 4.138, 8.0], [1.036, 6.767, 11.593], [10.861, 4.55, 6.102], [0.662, 6.524, 5.388], [10.905, 12.263, 4.54], [10.184, 7.64, 3.838], [1.132, 4.066, 5.924], [6.172, 7.58, 5.092], [11.209, 6.086, 12.194]], "Si": [[8.807, 2.156, 3.556], [9.322, 8.408, 0.431], [2.652, 4.516, 3.323], [10.171, 0.423, 9.252], [6.295, 0.089, 3.882], [3.959, 6.58, 10.432], [1.299, 5.628, 8.567], [5.218, 10.405, 9.998], [5.743, 2.294, 4.332], [4.021, 8.178, 0.875], [6.443, 10.634, 6.578], [11.21, 10.078, 3.156], [8.892, 10.526, 3.599], [5.353, 7.562, 11.961], [2.874, 8.903, 6.897], [12.244, 12.507, 10.163], [5.972, 12.136, 1.728], [8.268, 5.299, 5.539], [7.708, 7.009, 1.648], [9.075, 12.711, 6.776], [0.31, 10.171, 0.503], [7.615, 8.049, 9.462], [8.904, 11.99, 12.516], [5.834, 8.512, 2.335], [1.727, 7.193, 10.337], [6.83, 12.795, 7.415], [5.714, 0.91, 11.196], [7.297, 10.243, 1.776], [11.474, 8.664, 1.364], [2.82, 6.536, 6.996], [2.816, 12.164, 7.971], [12.141, 2.673, 3.521], [3.73, 11.507, 1.934], [2.171, 1.315, 5.186], [2.236, 9.832, 4.809], [10.858, 0.354, 0.614], [2.929, 12.014, 5.672], [6.518, 12.279, 9.632], [3.191, 10.918, 11.038], [7.261, 7.383, 6.103], [1.343, 10.337, 7.953], [12.232, 11.824, 1.949], [6.447, 2.613, 1.363], [3.502, 2.365, 3.617], [2.741, 10.105, 0.371], [0.545, 0.61, 3.411], [0.33, 4.913, 3.295], [5.702, 4.056, 12.505], [11.751, 1.96, 5.789], [8.711, 11.746, 10.191], [4.213, 9.819, 3.54], [2.562, 0.718, 2.184], [9.916, 2.123, 7.216], [9.943, 10.469, 7.056], [3.353, 0.482, 11.181], [5.038, 11.376, 4.979], [7.087, 0.629, 0.213], [7.948, 3.546, 7.153], [5.056, 9.282, 7.928], [8.337, 6.073, 10.592], [4.673, 2.825, 8.447], [1.198, 3.191, 8.912], [12.794, 9.008, 4.612], [0.911, 2.753, 6.612], [10.125, 2.695, 9.557], [12.426, 10.352, 11.106], [3.729, 5.723, 5.004], [12.535, 1.177, 11.932], [9.307, 9.69, 9.179], [8.318, 9.493, 5.656], [8.571, 12.754, 4.379], [12.177, 12.521, 5.297], [12.242, 3.052, 10.505], [1.938, 1.403, 12.817], [2.85, 1.454, 9.089], [10.44, 2.275, 1.924], [10.212, 7.012, 11.587], [10.914, 6.379, 4.222], [12.275, 10.418, 6.477], [4.771, 6.71, 8.284], [6.102, 2.118, 6.713], [6.056, 3.068, 10.385], [6.793, 9.285, 11.36], [1.488, 9.565, 10.093], [11.107, 8.653, 10.197], [6.927, 5.98, 12.514], [8.108, 3.94, 9.527]]}}, "structure_relaxed_by_dft": {"cubic_cell_side_angstrom": 12.832, "positions_angstrom": {"B": [[0.194, 6.845, 4.314], [10.27, 5.566, 5.887], [7.127, 3.182, 3.175], [6.43, 7.608, 7.895], [8.184, 10.044, 12.783], [7.165, 4.691, 3.878]], "H": [[12.734, 5.717, 8.034], [10.24, 3.491, 1.029], [3.886, 5.155, 10.661], [2.166, 2.887, 12.8], [9.421, 2.835, 4.758], [12.289, 4.379, 11.191], [3.292, 5.009, 2.055], [5.012, 2.008, 1.541], [10.689, 5.518, 3.017], [11.945, 8.075, 9.093], [6.321, 5.507, 3.588], [12.012, 7.326, 1.68], [10.35, 6.303, 6.854], [8.33, 6.086, 2.667], [3.17, 7.064, 1.417], [0.443, 12.705, 9.114], [4.233, 6.965, 4.382], [4.246, 4.401, 12.797], [0.053, 5.219, 1.8], [4.924, 4.928, 5.481], [0.973, 7.088, 3.392], [4.061, 4.126, 7.995], [1.055, 6.741, 11.641], [10.864, 4.508, 6.059], [0.76, 6.542, 5.339], [10.912, 12.21, 4.499], [10.259, 7.661, 3.792], [1.202, 4.045, 5.93], [6.169, 7.6, 5.066], [11.225, 6.105, 12.213]], "Si": [[8.786, 2.166, 3.57], [9.327, 8.417, 0.413], [2.673, 4.504, 3.318], [10.133, 0.417, 9.294], [6.304, 0.113, 3.922], [3.973, 6.629, 10.411], [1.294, 5.608, 8.581], [5.182, 10.378, 10.008], [5.725, 2.299, 4.363], [4.047, 8.141, 0.874], [6.469, 10.597, 6.667], [11.175, 10.063, 3.159], [8.861, 10.531, 3.597], [5.375, 7.57, 11.957], [2.861, 8.882, 6.904], [12.221, 12.503, 10.169], [6.006, 12.159, 1.759], [8.262, 5.298, 5.532], [7.733, 7.022, 1.657], [9.081, 12.737, 6.81], [0.345, 10.19, 0.529], [7.616, 8.039, 9.46], [8.911, 12.013, 12.531], [5.858, 8.497, 2.343], [1.716, 7.174, 10.37], [6.857, 12.788, 7.463], [5.704, 0.902, 11.226], [7.283, 10.249, 1.746], [11.499, 8.681, 1.339], [2.814, 6.501, 7.001], [2.461, 12.248, 7.831], [12.129, 2.741, 3.515], [3.769, 11.5, 1.932], [2.144, 1.273, 5.161], [2.283, 9.766, 4.783], [10.862, 0.382, 0.645], [2.937, 11.952, 5.62], [6.5, 12.261, 9.671], [3.173, 10.877, 11.06], [7.253, 7.379, 6.081], [1.269, 10.224, 7.985], [12.225, 11.813, 2.005], [6.394, 2.634, 1.377], [3.513, 2.337, 3.61], [2.773, 10.082, 0.394], [0.544, 0.687, 3.367], [0.358, 4.954, 3.237], [5.678, 4.082, 12.525], [11.706, 2.0, 5.757], [8.7, 11.715, 10.207], [4.286, 9.841, 3.557], [2.595, 0.694, 2.164], [9.891, 2.176, 7.211], [9.935, 10.494, 7.06], [3.354, 0.439, 11.202], [5.114, 11.372, 5.039], [7.088, 0.674, 0.241], [7.905, 3.569, 7.149], [5.032, 9.243, 7.952], [8.336, 6.06, 10.584], [4.669, 2.828, 8.455], [1.168, 3.154, 8.912], [12.816, 8.984, 4.567], [0.906, 2.732, 6.592], [10.101, 2.693, 9.567], [12.366, 10.369, 11.157], [3.739, 5.706, 5.009], [12.54, 1.172, 11.938], [9.302, 9.676, 9.164], [8.319, 9.486, 5.654], [8.59, 12.771, 4.393], [12.15, 12.532, 5.281], [12.219, 3.048, 10.519], [1.938, 1.405, 12.813], [2.858, 1.446, 9.122], [10.421, 2.313, 1.938], [10.214, 7.004, 11.586], [10.94, 6.385, 4.224], [12.264, 10.391, 6.448], [4.771, 6.707, 8.265], [6.087, 2.091, 6.727], [6.016, 3.071, 10.415], [6.8, 9.287, 11.336], [1.436, 9.551, 10.148], [11.106, 8.654, 10.198], [6.948, 5.984, 12.522], [8.071, 3.922, 9.529]]}}, "notes_on_the_results": {"known_limit": "A later test found that the cells of amorphous Si₇₁H₂₄B₅ at 1.995 g/cm³ (a packing of 90) have partly unmixed. On average, Si is 93% of the atoms in a cell's richer half and 53% in the other, where a random mix would give about 78% and 64%. The means over the cells may therefore depend on their size, and needn't be a uniform film's. "}, "run_times": ["melt and quenches on learned NEPs in LAMMPS, and an anneal on PET-MAD-S 1.6, 6 runs (117 to 123 atoms): 2,581 to 3,080 s each on 4 vCPUs (Intel Xeon).", "r²SCAN+rVV10 relaxation in VASP, 6 runs (117 to 123 atoms): 273 to 544 s each on 16 vCPUs (AMD EPYC, Intel Xeon).", "r²SCAN response to a field in VASP, 4 runs (117 to 123 atoms): 831 to 1,766 s each on 16 vCPUs (AMD EPYC, Intel Xeon).", "r²SCAN+rVV10 force constants in VASP, 4 runs (117 to 123 atoms): 357 to 834 s each on 16 vCPUs (AMD EPYC, Intel Xeon).", "r²SCAN+rVV10 elastic constants in VASP, 6 runs (117 to 123 atoms): 661 to 1,071 s each on 16 vCPUs (AMD EPYC, Intel Xeon).", "HSE06 levels in VASP, 4 runs (117 to 123 atoms): 74 to 199 s each on 16 vCPUs (AMD EPYC).", "r²SCAN optical spectrum in VASP, 4 runs (117 to 123 atoms): 269 to 443 s each on 16 vCPUs (AMD EPYC, Intel Xeon)."]}